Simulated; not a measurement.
{"formula": "ScP3O9", "space_group": "Cc", "property": "point defect", "of": {"defect": "Sc vacancy"}, "method": {"name": "r²SCAN supercell at one k-point, searched from several starting structures in PBEsol, corrected for its size, and set against HSE06's band edges", "program": "VASP 6.6.1, with our DFT code for the band edges and the permittivity, and pydefect 0.10.1 for the correction"}, "notes": ["Charges from +3 to −3 were calculated, in a supercell of 78 atoms whose images lie 9.7 Å apart. There, at one mean-value k-point, away from Γ, VASP relaxed 67 defect structures with PBEsol, and then, with r²SCAN, the best at each charge that the defect held. A relaxation stops, often at its first step in the second functional, once it is predicted to gain under 4 meV more in the first or 8 meV in the second, and that gain is counted. One that runs out of steps may have up to 50 meV left. The size correction (after Kumagai and Oba) uses a static permittivity of 6.1 to 6.5 by axis.", "Only the nearest neighbours are listed, so longer bonds may be left out.", "The remaining notes are on the crystal's structure and ground state.", "The gap in r²SCAN is typically 20 to 30% too narrow, by our tests."], "caution": "Some of these results are doubtful; see the notes after them.", "values": {"stable_charges": null, "transition_levels": null, "formation_energy_with_fermi_level_at_valence_band_top_eV": null, "formation_energy_with_fermi_level_in_mid_gap_eV": null}, "structure": {"cell": {"a": 13.619, "b": 6.569, "c": 9.718, "beta": 127.13}, "sites": [["Sc", "4a", 0, 0.2358, 0], ["P", "4a", 0.1439, 0.1044, 0.829], ["P", "4a", 0.2417, 0.4329, 0.7285], ["P", "4a", 0.3543, 0.0851, 0.6691], ["O", "4a", 0.0397, 0.1228, 0.8393], ["O", "4a", 0.1285, 0.0444, 0.2018], ["O", "4a", 0.1536, 0.4182, 0.0952], ["O", "4a", 0.1709, 0.323, 0.7908], ["O", "4a", 0.2599, 0.2615, 0.6295], ["O", "4a", 0.2692, 0.067, 0.0145], ["O", "4a", 0.3621, 0.4905, 0.3824], ["O", "4a", 0.3974, 0.0217, 0.3318], ["O", "4a", 0.4488, 0.1678, 0.653]], "relaxed_in": "r²SCAN", "starting_structure": "a calculated one from the Materials Cloud three-dimensional crystals database, as copied in the data set Massive Atomic Diversity"}, "ground_state": {"method": "r²SCAN", "program": "our DFT code", "energy_above_hull_meV_per_atom": 8, "magnetic_order": "none"}, "notes_on_the_results": {"notes": ["The perfect crystal gains by a distortion that a defect or a carrier set off in another calculation, so it is probably unstable at 0 K, and these numbers are for the undistorted form.", "The band edges are HSE06's, by our DFT code, 7.3 eV apart. Aligned by the mean electrostatic potential, HSE06's valence-band top lies 0.84 eV below r²SCAN's, and its conduction-band bottom 0.63 eV above r²SCAN's, whose gap is 5.87 eV with the supercell's settings. Unless it is said below, a deep level stays put while those edges move, so its depth changes by that edge's shift.", "The defect's levels aren't settled, since at a charge of +2 a run didn't finish or didn't settle, and at a charge of +3, +1 and −1 the whole cell rearranged.", "The study goes on without counting those runs of the defect, so none of the numbers below is settled. That leaves no calculated state at a charge of +2, though one there may be stable. It may lie far lower, so any formation energy below may be far too high, and any charge beyond those that were calculated is a guess. As the Fermi level rises through the gap, the defect's charge goes from +1 to −2, then −3. (+1/−2) isn't settled: at a charge of 0, a further hole may well be held like the one before it, but this method can't show by how much. The charge of +1 may not be stable at all, since the state at a charge of −1 may lie lower. (−2/−3) lies 4.14 eV above the valence-band top and 3.20 eV below the conduction-band bottom: its hole traps itself on a single O (one with 1 P neighbour). That comes from the closed shell's own orbital, counted from the band edge, which avoids the self-interaction that spreads such a carrier. This level moves with that edge, so HSE06's shift is no part of its depth.", "At a charge of −3, its 6 nearest O (at first 2.07 to 2.11 Å away) move by 0.1 to 0.4 Å outwards. At a charge of +1, one O atom nearby moves 1.9 Å, and then has 2 O at 1.42 to 1.50 Å. At a charge of −2 the defect has the trapped hole. 79% of its orbital is on one O, with 12% on another O nearby. The first O's bond to P, of 1.44 Å, lengthens by 0.09 Å.", "Formation energy, not settled: 2.56 eV with the Fermi level in mid-gap (4.79 eV at the valence-band top and −7.99 eV at the conduction-band bottom), under the conditions of growth that favour the defect most, with a chemical potential, counted from the element at 0 K, of −10.93 eV for Sc, in equilibrium with O₂ gas at 1000 K and 1 bar and solid P₂O₅ from the Materials Project. Under the conditions that favour it least, it costs 4.61 eV more. Where the energy is below zero, the defect would form until it had moved the Fermi level.", "At a charge of −2 the defect can capture an electron from the conduction-band bottom, which frees 3.20 eV. Its luminescence isn't settled, since its levels aren't, so these numbers are only for information. The atoms then move, by 3.5 amu^½ Å in mass-weighted distance, and give 1.63 eV to phonons, so the emission peaks at 1.57 eV. Of that relaxation, 0.41 eV is the correction for the cell's size, mostly for the ions' polarisation beyond it. The motion and its forces are only those within the cell. By the forces that set off that motion, the phonons' mean energy is 99 meV, and so the Huang–Rhys factor is 17. That makes the band 0.95 eV wide at half its height in the cold, and 0.97 eV at 300 K. The two states' parabolas cross 0.38 eV up, which is the classical barrier to capture without light. Any error in HSE06's gap passes into these energies.", "At a charge of +3, +1, 0 and −1 at least one starting structure didn't settle, or rearranged the whole cell, and is left out. At a charge of −1 or above, the vacancy's holes can bond the anions around it in many ways. So further starting structures brought those anions together, or moved one towards the empty site. The most promising new structures, if any, were also relaxed in r²SCAN, and count where it finds them clearly lower. A still lower one isn't ruled out.", "These further numbers aren't settled. States at a charge of +3, +1 and −1 aren't counted, since the whole cell rearranged. A state at a charge of 0 isn't counted, since this method can't put a further, loosely held hole on the same footing as the trapped first one. If they are counted, then by r²SCAN's own states, at +3, +1, 0, −1, −2 and −3, without the trapped one, (+3/+1) lies 0.93 eV above the valence-band top, the metastable (0/−1) lies 1.51 eV above the valence-band top, (+1/−1) lies 1.77 eV above the valence-band top and (−1/−2) lies 2.89 eV above the valence-band top.", "The remaining notes are on the crystal's structure and ground state.", "The crystal lies 8 meV per atom above another structure of this formula, one from the Materials Project in space group I-43d."], "on_the_method": {"known_error": "This sort of defect wasn't checked systematically, but donors' levels deeper than 0.1 eV were 0.4 eV from measured ones on average, and anion vacancies' 0.6 eV; formation energies were 0.5 eV off for Schottky and Frenkel pairs, nearly all in halides, and a like calculation of neutral oxygen vacancies was 0.8 eV off."}}, "run_times": {"this_property": ["Our DFT code, r²SCAN single point (26 atoms, 36 k-points): 7 s on 16 vCPUs (AMD EPYC).", "Our DFT code, HSE06 single point with band energies (26 atoms, 18 k-points, bands at 2 k-points): 83 s on 16 vCPUs (Intel Xeon).", "Our DFT code, r²SCAN single point with band energies (26 atoms, 60 k-points, bands at 4 k-points): 21 s on 4 vCPUs (AMD EPYC).", "Our DFT code, r²SCAN DFPT Γ-point phonons, permittivity and Born charges with their ground state (26 atoms, 36 k-points, further k-points of its own for the field's response): 69 s on 16 vCPUs (AMD EPYC).", "pydefect, finite-size charge corrections, 81 runs: 1 to 6 s each on 4 vCPUs, summing to 3.4 min.", "Its runs, timed or not, include those on the perfect crystal, and any on an element, but not those behind its hull of competing phases."]}}